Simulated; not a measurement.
{"formula": "MoCrCoIr", "space_group": "Pmmm", "property": "magnetic moments under pressure", "method": {"name": "r²SCAN, from cells of slightly less and more volume with the shape and atoms relaxed, at 0 K", "program": "dft", "known_error": "In our tests of r²SCAN on three strongly magnetic metals, the net moment's fall with pressure was within 12% of the measured one in two of them, but three times too small in YFe₂, and in 29 crystals whose d ln m/d ln V was 1 or more, another meta-GGA found no magnetic order in half, and typically differed by a factor of two in the rest."}, "notes": ["The values leave out spin–orbit coupling.", "The remaining notes are on the crystal's structure and ground state.", "r²SCAN puts the magnetic metals Cr, Fe and Co too low in energy beside many of their compounds, so one that has been made can seem unstable, most of all where that element is among its competing phases.", "r²SCAN can give a metal moments that are too large, or that the real one lacks, and can choose the wrong order."], "structure": {"cell": {"a": 3.686, "b": 3.816, "c": 3.765}, "sites": [["Mo", "1a", 0, 0, 0], ["Cr", "1d", 0.5, 0, 0.5], ["Co", "1f", 0.5, 0.5, 0], ["Ir", "1g", 0, 0.5, 0.5]], "relaxed_in": "r²SCAN", "starting_structure": "a calculated one from the Alexandria database"}, "values": {"log_moment_slope_with_log_volume": 3.23, "hydrostatic_bulk_modulus_GPa": 206}, "ground_state": {"method": "r²SCAN", "program": "dft", "energy_above_hull_meV_per_atom": 151, "magnetic_order": "ferrimagnetic"}, "notes_on_the_results": {"notes": ["With 2% less and more volume (steps of 0.02 in ln V), and the shape and atoms relaxed, in the same magnetic order, the pressure changes by +4.30 and −3.95 GPa, which is a bulk modulus of 206 GPa. Each 1% of volume changes a by 0.44%, b by 0.29% and c by 0.27%.", "The integral of the spin density's size, which is 1.14 μB per atom, changes by −6.81% when squeezed and by +6.10% when stretched, so d ln m/d ln V is 3.23. The net moment changes by −0.012 and +0.018 μB per formula unit."]}, "run_times": {"this_property": ["r²SCAN relaxation in a fixed cell, 8 runs (4 atoms, 4,056 k-points, spin-polarised, 1 step): 21 to 49 s each on 16 vCPUs (Intel Xeon), summing to 4.0 min."]}}